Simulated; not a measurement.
{"material": "amorphous Si₅₇Hf₂₉Pb₁₄ oxide", "nominal_atomic_percent": {"Hf": 10.14, "O": 65.03, "Pb": 4.9, "Si": 19.93}, "how_its_cells_were_made": "The learned potential PET-MAD-S 1.6 cooled 6 melts of about 100 atoms (starting temperature 4300 to 4500 K) at 94 to 98 K/ps, with its pressure corrected to DFT's, to 45% of their starting temperature, and then to 300 K in a few ps. VASP, in r²SCAN+rVV10 without spin, then relaxed each glass's atoms and volume at 0 K. Springs kept the hot anions from pairing. So fast a quench leaves more disorder than a real glass has, and the composition may really crystallise or unmix.", "cell": "Number 1 of 6. One cell's values scatter about the glass's.", "atoms_in_the_cell": {"Hf": 10, "O": 65, "Pb": 5, "Si": 20}, "structure": {"method": "A learned potential's quench, last relaxed in r²SCAN+rVV10 by our DFT code.", "cubic_cell_side_angstrom": 11.37, "positions_angstrom": {"Hf": [[9.36, 2.91, 6.8], [5.97, 4.36, 7.37], [3.81, 10.43, 10.58], [5.81, 9.83, 8.05], [6.6, 6.0, 10.72], [1.09, 4.79, 2.54], [10.84, 10.09, 9.2], [4.26, 6.92, 8.56], [1.43, 3.03, 5.82], [6.73, 4.35, 4.07]], "O": [[5.71, 7.92, 7.14], [1.57, 2.71, 7.81], [5.15, 3.73, 3.03], [3.51, 0.6, 3.05], [11.23, 10.93, 4.36], [10.16, 6.32, 5.36], [6.9, 7.71, 0.19], [0.41, 9.67, 2.1], [4.25, 8.94, 9.18], [0.78, 8.89, 8.24], [7.81, 3.7, 7.7], [7.11, 8.72, 2.68], [1.16, 1.76, 3.91], [1.03, 6.57, 6.71], [4.08, 5.32, 7.16], [4.6, 0.08, 8.85], [2.22, 6.75, 9.13], [4.99, 2.4, 7.57], [10.67, 8.55, 4.24], [5.17, 0.48, 5.79], [6.95, 0.65, 8.35], [8.97, 2.58, 0.27], [3.29, 2.43, 5.55], [2.54, 2.97, 2.28], [0.31, 6.51, 3.06], [5.82, 3.21, 5.49], [8.51, 1.19, 6.31], [6.03, 5.75, 8.77], [9.27, 10.25, 2.74], [6.67, 5.65, 5.95], [5.14, 9.65, 0.34], [11.08, 4.22, 6.49], [6.79, 11.29, 3.08], [2.13, 9.98, 0.11], [7.67, 10.25, 0.7], [4.49, 6.37, 10.59], [8.74, 3.74, 4.8], [10.34, 2.45, 8.5], [3.21, 5.39, 2.24], [6.84, 9.53, 9.65], [4.07, 0.9, 0.02], [9.02, 6.87, 3.09], [4.3, 3.49, 0.54], [1.25, 0.7, 1.52], [0.79, 2.59, 10.29], [8.43, 6.09, 9.9], [7.47, 7.89, 5.04], [3.05, 7.91, 7.05], [7.0, 4.43, 0.44], [9.76, 8.37, 9.43], [10.64, 3.96, 2.75], [11.09, 1.82, 5.83], [5.61, 2.41, 9.94], [6.56, 6.14, 3.27], [8.19, 7.31, 7.53], [1.7, 4.57, 4.56], [7.96, 3.36, 2.57], [0.7, 0.33, 8.75], [9.39, 10.95, 8.22], [11.02, 10.64, 11.12], [10.31, 6.08, 8.11], [7.32, 10.11, 6.77], [9.82, 1.63, 3.51], [1.26, 5.06, 0.51], [6.42, 1.93, 0.97]], "Pb": [[4.95, 10.51, 3.96], [3.21, 6.32, 5.3], [2.66, 7.02, 0.43], [2.42, 4.07, 10.09], [10.21, 3.99, 10.5]], "Si": [[6.68, 9.27, 11.26], [8.15, 0.01, 7.33], [4.77, 2.0, 5.92], [1.66, 7.63, 7.84], [9.4, 3.19, 3.39], [3.9, 3.94, 2.08], [7.7, 10.23, 2.33], [10.96, 5.82, 6.66], [11.08, 1.12, 4.39], [5.57, 1.38, 8.7], [10.42, 7.01, 3.91], [9.16, 7.04, 8.81], [0.52, 1.91, 8.81], [7.04, 7.22, 6.43], [5.09, 2.11, 0.1], [0.82, 10.63, 0.83], [7.53, 7.41, 3.48], [7.62, 3.03, 0.94], [2.22, 1.37, 2.65], [10.7, 9.83, 3.29]]}}, "density": {"method": "The volume that VASP's r²SCAN+rVV10 gave after the learned potential's quench.", "known_error": "It was 4% from the measured density (root mean square) in 45 oxide glasses and dense films.", "g_per_cm3": 5.0}, "thermal_conductivity": {"method": "Calculated by the harmonic theory of Allen and Feldman, in r²SCAN+rVV10 without spin, by our plane-wave PAW DFT code. That relaxed the cell's atoms again at its volume, to 0.003 eV/Å, and found its force constants by perturbation theory, at 500 eV and Γ. They were interpolated to 4×4×4 wavevectors, with the long-ranged forces of the Born charges. A mode's diffusivity sums its couplings to the others by the heat flux, and we gave that sum's delta function a Gaussian's standard deviation of 1.3 meV, which is four spacings of the lower half of the modes. The modes have Bose–Einstein statistics, and the structure is frozen at every temperature. Anharmonicity, the long free paths of sound waves, any electrons' heat and a film's interfaces are left out.", "known_error": "It usually reads low, and it failed its check on films. For about 55 bulk oxide glasses at room temperature, it gave a median 0.8 of the measured value, and 0.65 to 1.1 for eight in ten. About a quarter of those were measured as diffusivities, which we multiplied by our own heat capacities. For 19 oxide and nitride films the median was 0.8 too, but that range was 0.5 to 1.6, and it predicted the changes between one laboratory's films no better than assuming none. In–Zn and In–Ga–Zn oxides read 0.45 to 0.75, and no oxide of Hf or Zr could be checked. Other temperatures are nearly unchecked, and the cold values can be much lower still, as Si₃N₄'s was at 100 K.", "at_300_k_w_per_m_k": 0.508, "along_x_y_and_z_at_300_k_w_per_m_k": [0.554, 0.487, 0.484], "by_temperature_w_per_m_k": {"100 K": 0.269, "150 K": 0.36, "200 K": 0.425, "250 K": 0.472, "300 K": 0.508, "400 K": 0.56, "500 K": 0.593, "600 K": 0.614}}, "dielectric_response": {"method": "Perturbation theory in r²SCAN+rVV10 by our DFT code, on a shifted 2×2×2 mesh, with the ions' part from the harmonic modes at Γ. One soft mode can dominate that part in a cell.", "known_error": "These weren't themselves checked against measurements. In 356 oxide cells both constants were a median 2% above those of a method in VASP, whose static constant erred by about 25% against measured oxides. That one was 1.6 to 1.8 times too high for five of nine films with much La or Zr, and only 0.4 to 0.6 of the four highest measured constants, those of Nb₂O₅, SrTa₂O₆, LaLuO₃ and a bismuth borate.", "electronic_dielectric_constant": 2.99, "static_dielectric_constant": 8.65, "mean_born_charges_e": {"Hf": 4.55, "O": -1.95, "Pb": 2.63, "Si": 3.41}}, "run_times": ["r²SCAN+rVV10 relaxation, perturbation theory with a field and Allen–Feldman sums in our DFT code (100 atoms): 663 s on 16 vCPUs (AMD EPYC)."]}